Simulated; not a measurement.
{"formula": "ZnCN2", "space_group": "I-42d", "property": "surface energy and band edges", "of": {"face": "(1 1 0)", "termination": "N, with C at 0.39 Å beneath it as cut"}, "method": {"name": "r²SCAN on a slab, with HSE06 for the band edges that are marked so", "program": "dft", "known_error": "In our tests on ten faces, ionisation energies were on average 0.4 eV off in HSE06 and 0.8 in r²SCAN, and up to 1.1 and 1.7 too low (MgO), and seven faces' affinities 0.3 and 0.4 eV off on average, and up to 0.9 and 1.2; the surface energy is untested."}, "notes": ["The band edges are the crystal's own, and leave out the face's states in the gap.", "The cut breaks 5.9 Zn–N (2.03 Å) bonds per nm², for the two new faces together.", "The slab is bare and stoichiometric. A learned potential (PET-OMat) chose its cut and starting positions, from which r²SCAN relaxed it, with its middle held. A reconstruction may have been missed.", "The remaining notes are on the crystal's structure and ground state.", "The gap in r²SCAN is typically 20 to 30% too narrow, by our tests."], "caution": "The crystal's structure or ground state is in some doubt; see the notes after the results.", "values": {"surface_energy_J_per_m2": 0.42, "ionisation_energy_eV": 6.9, "electron_affinity_eV": 3.03, "ionisation_energy_hse06_eV": 7.49, "electron_affinity_hse06_eV": 2.59, "gap_at_face_eV": 3.25, "filled_surface_states_above_valence_top_eV": 0.61, "tensile_surface_stress_averaged_over_directions_N_per_m": -0.4, "outer_atoms_move_out_from_slab_middle_A": {"N": -0.08}}, "structure": {"cell": {"a": 8.785, "c": 5.412}, "sites": [["Zn", "8d", 0.0464, 0.25, 0.125], ["C", "8d", 0.5686, 0.25, 0.125], ["N", "16e", 0.0724, 0.6913, 0.4201]], "relaxed_in": "r²SCAN", "starting_structure": "a measured one from the Crystallography Open Database", "slab": {"atoms": 48, "thickness_A": 18.6, "surface_cell": {"a": 5.41, "b": 6.78, "gamma": 66.5}}}, "ground_state": {"method": "r²SCAN", "program": "dft", "energy_above_hull_meV_per_atom": 0, "magnetic_order": "none"}, "notes_on_the_results": {"notes": ["The remaining notes are on the crystal's structure and ground state.", "Learned potentials relaxed some other structures of this formula and put them higher, and DFT didn't calculate them, so one may still be lower."]}, "run_times": {"this_property": ["The learned potential PET-OMat, screening and relaxations of candidate slabs, 3 runs (at most 128 atoms): from 4.7 min (1 face) to 14 min (12 faces) on 16 vCPUs, summing to 25 min.", "r²SCAN relaxation in a fixed cell, 8 runs (cell with vacuum): from 77 s (32 atoms, 9 k-points, 6 steps) to 14 min (96 atoms, 9 k-points, 7 steps) on 16 vCPUs, summing to 36 min.", "r²SCAN single point, 7 runs: from 6 s (16 atoms, 4×4×4 k-mesh) to 76 s (64 atoms, 3 k-points, cell with vacuum) on 4 vCPUs (AMD EPYC), summing to 3.4 min.", "r²SCAN single point, 8 runs (cell with vacuum): from 32 s (48 atoms, 12 k-points) to 2.8 min (96 atoms, 8 k-points) on 16 vCPUs, summing to 9.9 min.", "r²SCAN single point with band energies, 4 runs (cell with vacuum): from 2.0 min (48 atoms, 16 k-points, bands at 26 k-points) to 12 min (96 atoms, 8 k-points, bands at 18 k-points) on 16 vCPUs (AMD EPYC), summing to 31 min.", "r²SCAN single point with band energies (16 atoms, 45 k-points, bands at 1 k-point): 10 s on 4 vCPUs (AMD EPYC).", "HSE06 single point with band energies (16 atoms, 45 k-points, bands at 3 k-points): 61 s on 16 vCPUs (AMD EPYC).", "HSE06 single point, 4 runs (cell with vacuum): from 3.7 min (64 atoms, 3 k-points) to 11 min (48 atoms, 6 k-points) on 16 vCPUs (AMD EPYC), summing to 30 min.", "Together these used 36 vCPU-hours.", "These runs were for 4 cuts of its faces together."]}}